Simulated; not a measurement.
{"formula": "AlSiCN", "space_group": "P3m1", "property": "Seebeck coefficient against doping and temperature", "of": {"carriers": "electrons"}, "method": {"name": "Boltzmann equation at a constant relaxation time, on r²SCAN's bands with spin–orbit coupling", "program": "The DFT code and BoltzTraP2 26.3.1", "known_error": "In our only tests with gaps over 1 eV in r²SCAN, on three oxides and TiCoSb, whose gaps reach 2.2 eV, it fell short of all 14 measured coefficients, typically by a third."}, "notes": ["BoltzTraP2 interpolated the bands from 384 k-points that symmetry leaves distinct, and misses further points near the edges by about 1 meV.", "Each mass is that of one parabolic band with as many electrons and the same conductivity or Seebeck coefficient.", "The values without an axis are for grains of all orientations side by side.", "While one sign of carrier conducts, the coefficient depends on how the relaxation time changes with energy, and not on its length. The second set of values has scattering in proportion to the density of states, which in doped crystals missed measurements by more, nearly always falling short, and sometimes had the wrong sign.", "Doping only moves the Fermi level in the static crystal's bands, which is crude at 10²¹ per cm³. Phonon drag and polarons are left out, and whether the crystal can be so doped or so heated isn't calculated.", "The remaining notes are on the crystal's structure and ground state.", "The gap in r²SCAN is typically 20 to 30% too narrow, by our tests."], "caution": "Some of these results are doubtful; see the notes after them.", "structure": {"cell": {"a": 3.091, "c": 5.022}, "sites": [["Al", "1a", 0, 0, 0], ["Si", "1b", "1/3", "2/3", 0.4894], ["C", "1a", 0, 0, 0.6011], ["N", "1b", "1/3", "2/3", 0.1293]], "relaxed_in": "r²SCAN", "starting_structure": "a calculated one from the Materials Project"}, "values": {"net_doping_per_cm3": [1e+18, 1e+19, 1e+20, 1e+21], "seebeck_coefficient_microvolt_per_K": {"300 K": [-567, -371, -188, -56], "600 K": [-664, -466, -272, -105], "900 K": [-718, -520, -324, -145]}, "seebeck_coefficient_with_scattering_by_density_of_states_microvolt_per_K": {"300 K": [-471, -281, -129, -38], "600 K": [-598, -401, -216, -71], "900 K": [-660, -463, -270, -102]}, "seebeck_coefficient_by_axis_microvolt_per_K": {"a": {"300 K": [-575, -378, -194, -58], "600 K": [-671, -473, -278, -109], "900 K": [-725, -527, -330, -150]}, "c": {"300 K": [-553, -357, -175, -50], "600 K": [-648, -451, -257, -95], "900 K": [-702, -504, -308, -130]}}, "conductivity_over_relaxation_time_1e18_per_ohm_m_s": {"300 K": [0.06, 0.6, 5.9, 52], "600 K": [0.056, 0.56, 5.5, 51], "900 K": [0.053, 0.53, 5.2, 49]}, "conductivity_over_relaxation_time_by_axis_1e18_per_ohm_m_s": {"a": {"300 K": [0.06, 0.6, 6.0, 57], "600 K": [0.059, 0.59, 5.8, 56], "900 K": [0.057, 0.57, 5.7, 55]}, "c": {"300 K": [0.061, 0.61, 5.7, 41], "600 K": [0.05, 0.5, 4.8, 40], "900 K": [0.044, 0.44, 4.3, 37]}}, "fermi_level_above_the_conduction_band_bottom_eV": {"300 K": [-0.09, -0.03, 0.04, 0.19], "600 K": [-0.26, -0.14, -0.01, 0.18], "900 K": [-0.44, -0.26, -0.08, 0.16]}, "conductivity_mass_in_electron_masses": {"300 K": [0.47, 0.47, 0.48, 0.54], "600 K": [0.51, 0.51, 0.51, 0.56], "900 K": [0.53, 0.53, 0.54, 0.57]}, "seebeck_mass_in_electron_masses": {"300 K": [1.8, 1.8, 1.9, 1.9], "600 K": [1.9, 1.9, 1.9, 1.9], "900 K": [1.9, 1.9, 1.9, 1.9]}, "highest_power_factor_over_relaxation_time_1e10_W_per_m_K2_s": {"300 K": 23, "600 K": 59, "900 K": 100}, "doping_at_that_power_factor_per_cm3": {"300 K": 2e+20, "600 K": 6e+20, "900 K": 1e+21}, "seebeck_coefficient_at_that_power_factor_microvolt_per_K": {"300 K": -133, "600 K": -141, "900 K": -145}, "gap_of_these_bands_eV": 3.88}, "ground_state": {"method": "r²SCAN", "program": "dft", "energy_above_hull_meV_per_atom": 38, "magnetic_order": "none"}, "notes_on_the_results": {"notes": ["The bands have a gap of 3.88 eV, against a gap of 3.88 eV without spin–orbit coupling.", "Within 0.3 eV of their bottom, the conduction bands have minima at K (2 valleys) and at a point near k = (0.49, 0, 0.36) (6 valleys, 0.02 eV higher). Here k is in the reciprocal axes of the conventional cell. Valleys with a barrier of under 15 meV between them count as one.", "The highest power factor is sought among the dopings of 10¹⁷ to 10²¹ per cm³ that give the coefficient the carriers' own sign, and leave the Fermi level within 0.5 eV of the gap. At 900 K it is still rising at one of those limits."]}, "run_times": {"this_property": ["r²SCAN+SOC single point with band energies, 3 runs (4 atoms, 243 k-points): from 10 s (bands at 119 k-points) to 12 s (bands at 178 k-points) on 4 vCPUs, summing to 33 s.", "BoltzTraP2, band interpolation and Boltzmann transport (4 atoms, 10 bands, 384 irreducible k-points): 18 s on 4 vCPUs (AMD EPYC).", "BoltzTraP2, band interpolation and search for valleys (4 atoms, 10 bands, 384 irreducible k-points): 11 s on 4 vCPUs (AMD EPYC).", "Together these used 4.1 vCPU-minutes."]}}